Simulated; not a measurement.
{"material": "amorphous SiO₂/largely crystalline HfO₂ with an oxide layer of 75% Ba and 25% Sr", "family": "dipole layers between amorphous silica and largely crystalline hafnia", "design": {"dopant": "Sr", "codopant": "Ba", "share": 75}, "added_cations_1e14_per_cm2": {"Ba": 5.44, "Sr": 1.81}, "method": "Learned potentials made this structure. NEP89 quenched the two films, and PET-MAD relaxed them, and then, with every mass set to 25 u, melted the middle of the stack at 5000 K, held it at 3200 K for 4.5 ps, cooled it to 1400 K in 9 ps and then to 100 K, and relaxed it. r²SCAN at 500 eV (PAW, Γ point, dipole correction) then relaxed it for up to 12 steps, towards 0.12 eV/Å. Atoms tagged 0 stayed where the potentials put them, and those tagged 2 moved as one body. The undoped stacks' and crystalline oxides' values were calculated beforehand in the DFT code, with the same PAW files. A threshold shift is the vacuum step of a blank, which is the same stack with a layer of HfO₂, less this stack's.", "check_against_measurements": "This method missed its check: for six elements, differences between mean shifts were 0.32 V off, where 0.25 was allowed and predicting no change gives 0.44. That supports a large change's direction, and not its size. The other quantities are unchecked. No measured shift was compared for Ba. Measured with Sr alone, in other stacks: the most negative of five caps of unknown dose (Kirsch et al., Applied Physics Letters, 2008), whose shifts were 0.25 to 0.6 V in size (Sivasubramani et al., VLSI Symposium 2007).", "limits": "There is no silicon channel, gate metal or fixed charge, and the layer was put at the interface by hand. The potentials have no explicit long-range electrostatics. PET-MAD's energies favour large dipoles more than r²SCAN's do, so it probably exaggerates differences between layers. The slab's free faces can set its gap. The melt's height is fixed by an assumed volume for each oxide, which the added thickness mostly repeats.", "note": "This is one small glass. Its step scatters from glass to glass by 0.6 to 1.2 V, depending on the layer, so only the mean of many is a prediction. A state's shares are as the DFT code divides it among the atoms, and another division would give other shares.", "zero_of_the_shifts": "The blank only adds HfO₂ to HfO₂, which should shift nothing, yet its vacuum step lies 0.26 ± 0.05 V from that of the stack with no layer, for an unknown cause. So the zero of these shifts is unsure by about that much, and those from the blank were mostly more negative than the measured ones.", "threshold_shift_of_all_cells_V": {"mean": -1.369, "standard_error": 0.078, "cells": 128, "mean_from_the_stack_with_no_layer": -1.104}, "r2SCAN": {"vacuum_step_hafnia_less_silica_eV": -0.471, "slab_gap_eV": 4.204, "highest_filled_state_shares": {"O": 0.95, "Si": 0.0, "Hf": 0.05, "Sr": 0.0, "Ba": 0.0}, "lowest_empty_state_shares": {"O": 0.55, "Si": 0.02, "Hf": 0.37, "Sr": 0.01, "Ba": 0.06}, "threshold_shift_V": -0.7, "largest_force_left_eV_per_angstrom": 0.069, "dopants": {"Ba": {"effective_coordination_number": 6.0, "oxygen_bond_angstrom": 2.744, "share_of_its_oxygens_on_Si": 0.48, "share_of_its_oxygens_on_Hf": 0.56}, "Sr": {"effective_coordination_number": 6.32, "oxygen_bond_angstrom": 2.604, "share_of_its_oxygens_on_Si": 0.29, "share_of_its_oxygens_on_Hf": 0.71}}, "Si_O_Si_bridges": 46, "oxygens_on_one_Si": 5, "O_O_bonds": 0}, "structure_from_the_learned_potentials": {"cell_angstrom": [10.5, 10.5, 29.0], "elements": "O O O O O Si Si O O O O O O O Si O O Si O O O Si Si Si Si O O Si O O O Si O Si O O O O O O O Si O O O Si O Si O O Si Si O O Si O Si O O Si Si O O O Si O Si O O Si O Si Hf Hf Hf Hf Hf O O O O Hf O O Hf O Hf Hf Hf O O O O Hf O Hf O O O O O O O O O O O O O O O Hf Hf O Hf O Hf O O O Hf O Hf O O O O Hf O Hf O Hf Hf Hf O O O O O O O O O Hf O O Sr O Sr Ba O Ba O Ba Ba Ba O O Ba O", "tags": "1110111100111110000111101000101100000110110110000100000100101100011000012121212121222121221112221112222122112112122122121111221111112122122122111111111111111111", "positions_angstrom": [[3.056, 8.894, 12.42], [2.484, 7.613, 10.229], [2.159, 4.716, 9.949], [6.349, 4.383, 5.62], [7.142, 8.833, 9.328], [3.452, 7.534, 11.523], [2.222, 4.81, 11.588], [5.047, 7.656, 11.224], [3.03, 7.819, 5.972], [0.044, 4.913, 8.35], [10.26, 0.21, 9.914], [9.784, 1.308, 12.795], [8.175, 1.057, 10.952], [5.839, 5.138, 11.455], [2.161, 10.155, 11.734], [4.617, 9.996, 6.141], [5.6, 1.878, 5.626], [1.66, 4.864, 8.407], [2.139, 3.711, 7.374], [3.055, 6.133, 12.185], [7.664, 7.075, 11.203], [7.927, 2.615, 10.64], [2.46, 8.871, 9.216], [7.954, 4.515, 5.884], [6.16, 6.464, 10.745], [3.749, 8.804, 8.321], [10.024, 2.492, 7.306], [2.183, 3.877, 5.754], [6.571, 2.831, 9.8], [4.959, 3.397, 7.7], [8.687, 9.352, 11.684], [8.634, 2.341, 13.399], [3.728, 3.622, 5.324], [8.817, 10.15, 6.02], [9.662, 0.844, 5.289], [1.021, 2.878, 5.158], [1.15, 9.013, 8.319], [5.2, 1.913, 12.379], [6.244, 6.463, 9.11], [2.187, 6.271, 7.812], [8.024, 3.298, 12.159], [3.88, 2.155, 11.553], [5.723, 0.973, 8.099], [9.632, 8.204, 9.592], [2.56, 10.165, 10.174], [6.803, 7.678, 8.171], [1.872, 5.429, 5.345], [10.202, 9.527, 8.803], [5.679, 7.827, 7.002], [2.75, 1.093, 12.211], [5.149, 3.364, 6.072], [10.038, 2.383, 5.678], [9.385, 9.998, 7.522], [8.171, 4.303, 7.5], [5.798, 0.552, 6.517], [4.079, 2.114, 9.934], [9.48, 3.697, 8.248], [8.848, 3.365, 5.138], [0.884, 4.715, 12.415], [4.233, 8.568, 6.807], [8.279, 8.377, 10.446], [9.129, 3.23, 9.742], [7.244, 10.468, 6.137], [8.555, 5.945, 5.368], [9.135, 7.288, 6.087], [0.629, 9.937, 12.127], [5.325, 2.344, 8.894], [8.223, 7.359, 7.446], [0.26, 7.228, 6.265], [1.817, 6.752, 6.3], [8.934, 8.699, 5.286], [9.644, 0.235, 11.474], [0.759, 1.365, 23.426], [4.386, 4.718, 19.67], [3.354, 3.115, 22.341], [3.949, 8.439, 19.585], [8.602, 6.615, 22.318], [0.801, 1.39, 19.113], [2.237, 4.864, 22.045], [5.888, 3.336, 19.516], [7.482, 4.866, 22.033], [0.927, 6.084, 16.986], [4.724, 3.119, 23.814], [7.166, 10.11, 23.851], [6.018, 1.364, 23.437], [0.862, 6.768, 18.955], [3.354, 6.617, 22.338], [6.543, 8.116, 15.639], [8.6, 10.115, 22.317], [1.911, 3.113, 23.862], [9.592, 9.06, 18.129], [3.559, 6.58, 20.244], [5.707, 8.476, 18.876], [6.019, 4.865, 23.434], [9.969, 3.115, 23.793], [0.763, 4.863, 23.428], [1.732, 0.53, 16.236], [5.554, 5.605, 18.216], [7.478, 1.538, 14.154], [4.764, 1.371, 21.855], [4.764, 8.365, 21.854], [7.168, 6.615, 23.848], [1.909, 6.616, 23.854], [0.156, 7.27, 15.666], [7.483, 8.364, 22.03], [10.011, 1.368, 21.836], [3.395, 3.039, 20.286], [3.039, 4.702, 18.186], [10.012, 8.369, 21.838], [6.742, 0.665, 19.042], [8.954, 3.067, 20.173], [6.02, 8.363, 23.432], [9.296, 3.551, 16.538], [7.167, 3.116, 23.85], [0.763, 8.366, 23.425], [2.736, 9.006, 18.079], [3.352, 10.118, 22.337], [4.723, 10.118, 23.809], [3.583, 10.304, 20.221], [1.908, 10.116, 23.858], [7.469, 9.312, 18.563], [8.537, 6.836, 19.943], [5.065, 1.585, 19.775], [4.047, 1.385, 18.045], [9.97, 6.616, 23.792], [4.723, 6.617, 23.814], [9.604, 5.002, 17.963], [10.083, 8.027, 19.704], [9.082, 1.805, 17.422], [2.299, 0.485, 18.101], [2.719, 6.411, 16.175], [7.622, 5.649, 18.238], [8.6, 3.116, 22.318], [9.345, 1.355, 19.424], [2.236, 1.368, 22.043], [10.011, 4.864, 21.84], [5.235, 9.472, 14.982], [2.238, 8.369, 22.044], [4.762, 4.87, 21.855], [0.69, 4.256, 16.158], [9.967, 10.121, 23.791], [7.482, 1.365, 22.039], [7.471, 4.308, 16.673], [4.281, 5.264, 16.558], [9.331, 3.375, 14.449], [7.327, 9.826, 16.692], [5.706, 4.045, 13.453], [5.409, 6.471, 15.388], [0.851, 4.173, 19.812], [6.235, 10.081, 12.702], [7.874, 8.164, 14.285], [1.902, 2.786, 14.498], [7.602, 7.318, 17.32], [6.082, 1.571, 16.394], [2.881, 8.739, 15.284], [9.569, 6.199, 13.495], [4.274, 3.674, 15.418], [8.776, 9.995, 20.212], [9.683, 9.784, 15.639], [3.238, 3.583, 12.049]]}, "structure_after_r2SCAN": {"cell_angstrom": [10.5, 10.5, 29.0], "elements": "O O O O O Si Si O O O O O O O Si O O Si O O O Si Si Si Si O O Si O O O Si O Si O O O O O O O Si O O O Si O Si O O Si Si O O Si O Si O O Si Si O O O Si O Si O O Si O Si Hf Hf Hf Hf Hf O O O O Hf O O Hf O Hf Hf Hf O O O O Hf O Hf O O O O O O O O O O O O O O O Hf Hf O Hf O Hf O O O Hf O Hf O O O O Hf O Hf O Hf Hf Hf O O O O O O O O O Hf O O Sr O Sr Ba O Ba O Ba Ba Ba O O Ba O", "tags": "1110111100111110000111101000101100000110110110000100000100101100011000012121212121222121221112221112222122112112122122121111221111112122122122111111111111111111", "positions_angstrom": [[3.02, 8.849, 12.35], [2.454, 7.578, 10.184], [2.158, 4.693, 9.937], [6.349, 4.383, 5.62], [7.134, 8.838, 9.316], [3.41, 7.481, 11.483], [2.176, 4.757, 11.582], [5.004, 7.587, 11.181], [3.03, 7.819, 5.972], [0.044, 4.913, 8.35], [10.274, 0.216, 9.894], [9.774, 1.31, 12.706], [8.159, 1.014, 10.866], [5.884, 5.101, 11.463], [2.15, 10.132, 11.707], [4.617, 9.996, 6.141], [5.6, 1.878, 5.626], [1.66, 4.864, 8.407], [2.139, 3.711, 7.374], [2.973, 6.103, 12.168], [7.65, 7.058, 11.15], [7.897, 2.576, 10.6], [2.455, 8.859, 9.208], [7.954, 4.515, 5.884], [6.152, 6.428, 10.722], [3.749, 8.804, 8.321], [10.024, 2.492, 7.306], [2.183, 3.877, 5.754], [6.556, 2.829, 9.765], [4.959, 3.397, 7.7], [8.675, 9.339, 11.676], [8.53, 2.204, 13.333], [3.728, 3.622, 5.324], [8.817, 10.15, 6.02], [9.662, 0.844, 5.289], [1.021, 2.878, 5.158], [1.15, 9.013, 8.319], [5.201, 1.899, 12.369], [6.237, 6.45, 9.089], [2.187, 6.271, 7.812], [7.927, 3.203, 12.134], [3.875, 2.143, 11.558], [5.723, 0.973, 8.099], [9.624, 8.205, 9.581], [2.561, 10.154, 10.152], [6.803, 7.678, 8.171], [1.872, 5.429, 5.345], [10.202, 9.527, 8.803], [5.679, 7.827, 7.002], [2.75, 1.061, 12.186], [5.149, 3.364, 6.072], [10.038, 2.383, 5.678], [9.385, 9.998, 7.522], [8.171, 4.303, 7.5], [5.798, 0.552, 6.517], [4.063, 2.101, 9.93], [9.48, 3.697, 8.248], [8.848, 3.365, 5.138], [0.814, 4.606, 12.357], [4.233, 8.568, 6.807], [8.27, 8.372, 10.436], [9.114, 3.23, 9.741], [7.244, 10.468, 6.137], [8.555, 5.945, 5.368], [9.135, 7.288, 6.087], [0.616, 9.919, 12.094], [5.301, 2.338, 8.892], [8.223, 7.359, 7.446], [0.26, 7.228, 6.265], [1.817, 6.752, 6.3], [8.934, 8.699, 5.286], [9.632, 0.215, 11.435], [0.211, 1.011, 23.185], [3.895, 4.369, 19.448], [2.805, 2.762, 22.1], [3.443, 8.074, 19.351], [8.054, 6.261, 22.077], [0.301, 1.0, 18.896], [1.689, 4.51, 21.805], [5.338, 2.935, 19.243], [6.934, 4.512, 21.793], [0.667, 5.717, 16.866], [4.176, 2.766, 23.574], [6.618, 9.756, 23.61], [5.47, 1.01, 23.197], [0.409, 6.444, 18.801], [2.806, 6.263, 22.098], [6.165, 7.828, 15.371], [8.052, 9.761, 22.076], [1.363, 2.759, 23.622], [9.129, 8.743, 17.926], [3.062, 6.23, 20.017], [5.179, 8.119, 18.596], [5.471, 4.511, 23.194], [9.42, 2.761, 23.552], [0.215, 4.509, 23.187], [1.263, 0.184, 16.02], [5.145, 5.25, 18.048], [7.484, 1.267, 14.084], [4.216, 1.018, 21.615], [4.216, 8.012, 21.614], [6.619, 6.262, 23.608], [1.361, 6.262, 23.614], [-0.205, 6.842, 15.539], [6.935, 8.011, 21.79], [9.463, 1.015, 21.596], [2.849, 2.71, 20.026], [2.579, 4.504, 17.936], [9.463, 8.015, 21.597], [6.204, 0.291, 18.823], [8.435, 2.712, 19.938], [5.472, 8.009, 23.192], [8.942, 3.247, 16.427], [6.619, 2.762, 23.61], [0.215, 8.012, 23.185], [2.235, 8.623, 17.822], [2.804, 9.764, 22.097], [4.175, 9.764, 23.569], [3.025, 9.947, 19.967], [1.36, 9.762, 23.618], [6.967, 8.95, 18.335], [8.012, 6.531, 19.686], [4.522, 1.2, 19.534], [3.554, 1.007, 17.778], [9.422, 6.262, 23.552], [4.175, 6.263, 23.574], [9.151, 4.69, 17.824], [9.594, 7.696, 19.49], [8.591, 1.492, 17.245], [1.81, 0.11, 17.885], [2.368, 6.082, 15.859], [7.196, 5.355, 17.988], [8.052, 2.762, 22.077], [8.851, 0.988, 19.229], [1.687, 1.014, 21.802], [9.463, 4.51, 21.599], [4.868, 9.159, 14.698], [1.69, 8.015, 21.804], [4.213, 4.516, 21.614], [0.41, 3.82, 16.258], [9.419, 9.767, 23.551], [6.934, 1.011, 21.799], [7.099, 4.025, 16.381], [3.926, 4.986, 16.358], [9.174, 3.277, 14.361], [6.881, 9.51, 16.473], [5.587, 4.075, 13.52], [5.101, 6.115, 15.144], [0.333, 3.8, 19.602], [6.092, 9.983, 12.597], [7.53, 7.906, 14.056], [1.59, 2.565, 14.384], [7.148, 7.023, 17.079], [5.75, 1.346, 16.267], [2.49, 8.442, 15.072], [9.28, 5.903, 13.332], [3.984, 3.373, 15.284], [8.242, 9.632, 19.986], [9.298, 9.482, 15.491], [3.215, 3.558, 12.038]]}, "run_times": ["melt and quench of 2 cells with the learned potential PET-MAD, 64 runs (160 atoms): 3,698 to 8,943 s each on 4 vCPUs (AMD EPYC, Intel Xeon).", "r²SCAN relaxation, 128 runs (160 atoms): 133 to 767 s each on 16 vCPUs (AMD EPYC, Intel Xeon).", "HSE06 single point, 4 runs (160 atoms): 456 to 1,087 s each on 16 vCPUs (AMD EPYC, Intel Xeon)."]}